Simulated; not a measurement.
{"formula": "C10H12Se4", "space_group": "P2_1/c", "property": "electric field gradients and quadrupole couplings", "method": {"name": "r²SCAN+rVV10", "program": "dft", "known_error": "In our tests on 74 crystals, 83 quadrupole couplings of various elements lay typically 10% from the measured ones, and within 25% four times in five, though small ones can be far off."}, "notes": ["The gradients are for atoms at rest. Vzz is the tensor's principal value of largest size. A coupling is the size of eQVzz/h, for the isotope's tabulated quadrupole moment Q (Stone, IAEA, INDC(NDS)-0833, 2021). A site's number counts its element's sites in the structure's order.", "Our tests had no ²H. Where water or a CH₃, NH₃ or NH₄ group turns, a measured coupling is an average, and can be far smaller.", "The remaining notes are on the crystal's structure and ground state.", "In a crystal of molecules, the gap in r²SCAN+rVV10 was typically 35 to 45% narrower than by G₀W₀ in our tests."], "caution": "Some of these results are doubtful; see the notes after them.", "structure": {"cell": {"a": 4.466, "b": 13.394, "c": 10.242, "beta": 94.68}, "sites": [["C", "4e", 0.0108, 0.0415, 0.2609], ["C", "4e", 0.0368, 0.1792, 0.423], ["C", "4e", 0.2188, 0.1032, 0.3535], ["C", "4e", 0.4012, 0.6286, 0.7729], ["C", "4e", 0.464, 0.1844, 0.6481], ["H", "4e", 0.1174, 0.6455, 0.0124], ["H", "4e", 0.0887, 0.7286, 0.1464], ["H", "4e", 0.1405, 0.4936, 0.1888], ["H", "4e", 0.1208, 0.5884, 0.3097], ["H", "4e", 0.3427, 0.0545, 0.4249], ["H", "4e", 0.384, 0.1418, 0.2988], ["Se", "4e", 0.2338, 0.546, 0.6473], ["Se", "4e", 0.291, 0.2268, 0.0313]], "relaxed_in": "r²SCAN+rVV10", "starting_structure": "a measured one from the Crystallography Open Database"}, "values": {"sites": {"C1": {"Vzz_1e21_V_per_m2": 2.97, "asymmetry": 0.25}, "C2": {"Vzz_1e21_V_per_m2": 3.09, "asymmetry": 0.24}, "C3": {"Vzz_1e21_V_per_m2": -0.89, "asymmetry": 0.95}, "C4": {"Vzz_1e21_V_per_m2": 1.83, "asymmetry": 0.3}, "C5": {"Vzz_1e21_V_per_m2": 1.81, "asymmetry": 0.31}, "H1": {"Vzz_1e21_V_per_m2": 2.73, "asymmetry": 0.03, "Vzz_axis": "towards a neighbouring C", "isotope": "2H", "quadrupole_coupling_size_MHz": 0.189, "highest_NQR_line_MHz": 0.143}, "H2": {"Vzz_1e21_V_per_m2": 2.69, "asymmetry": 0.04, "Vzz_axis": "towards a neighbouring C", "isotope": "2H", "quadrupole_coupling_size_MHz": 0.186, "highest_NQR_line_MHz": 0.142}, "H3": {"Vzz_1e21_V_per_m2": 2.74, "asymmetry": 0.02, "Vzz_axis": "towards a neighbouring C", "isotope": "2H", "quadrupole_coupling_size_MHz": 0.189, "highest_NQR_line_MHz": 0.143}, "H4": {"Vzz_1e21_V_per_m2": 2.72, "asymmetry": 0.05, "Vzz_axis": "towards a neighbouring C", "isotope": "2H", "quadrupole_coupling_size_MHz": 0.188, "highest_NQR_line_MHz": 0.143}, "H5": {"Vzz_1e21_V_per_m2": 2.72, "asymmetry": 0.02, "Vzz_axis": "towards a neighbouring C", "isotope": "2H", "quadrupole_coupling_size_MHz": 0.188, "highest_NQR_line_MHz": 0.142}, "H6": {"Vzz_1e21_V_per_m2": 2.73, "asymmetry": 0.03, "Vzz_axis": "towards a neighbouring C", "isotope": "2H", "quadrupole_coupling_size_MHz": 0.189, "highest_NQR_line_MHz": 0.143}, "Se1": {"Vzz_1e21_V_per_m2": -56.4, "asymmetry": 0.63}, "Se2": {"Vzz_1e21_V_per_m2": -57.5, "asymmetry": 0.64}}}, "ground_state": {"method": "r²SCAN+rVV10", "program": "dft", "energy_above_hull_meV_per_atom": 331, "magnetic_order": "none"}, "notes_on_the_results": {"notes": ["Where the asymmetry is near 1, Vzz's sign and axis say little."]}, "run_times": {"this_property": ["r²SCAN+rVV10 single point with electric field gradients (52 atoms, 72 k-points): 27 s on 16 vCPUs (AMD EPYC)."]}}